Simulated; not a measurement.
{"formula": "GeRuSe", "space_group": "Pmn2_1", "property": "Seebeck coefficient against doping and temperature", "of": {"carriers": "electrons"}, "method": {"name": "Boltzmann equation at a constant relaxation time, on r²SCAN's bands with spin–orbit coupling", "program": "The DFT code and BoltzTraP2 26.3.1", "known_error": "In our tests on 18 doped crystals with gaps under 1 eV in r²SCAN, it missed 76 measured coefficients by 24 μV/K in the median, and nine in ten by under 100."}, "notes": ["BoltzTraP2 interpolated the bands from 402 k-points that symmetry leaves distinct, and misses further points near the edges by about 1 meV.", "Each mass is that of one parabolic band with as many electrons and the same conductivity or Seebeck coefficient. Those are of the electrons alone, and count the undoped crystal's own among them.", "The values without an axis are for grains of all orientations side by side.", "While one sign of carrier conducts, the coefficient depends on how the relaxation time changes with energy, and not on its length. The second set of values has scattering in proportion to the density of states, which in doped crystals missed measurements by more, nearly always falling short, and sometimes had the wrong sign.", "Doping only moves the Fermi level in the static crystal's bands, which is crude at 10²¹ per cm³. Phonon drag and polarons are left out, and whether the crystal can be so doped or so heated isn't calculated."], "caution": "Some of these results are doubtful; see the notes after them.", "values": {"net_doping_per_cm3": [1e+18, 1e+19, 1e+20, 1e+21], "seebeck_coefficient_microvolt_per_K": {"300 K": [-529, -334, -164, -51], "600 K": [-528, -442, -253, -100], "900 K": [-134, -320, -310, -146]}, "seebeck_coefficient_with_scattering_by_density_of_states_microvolt_per_K": {"300 K": [-445, -252, -97, -24], "600 K": [-524, -362, -180, -49], "900 K": [-335, -361, -234, -75]}, "seebeck_coefficient_by_axis_microvolt_per_K": {"a": {"300 K": [-533, -338, -167, -54], "600 K": [-559, -448, -259, -108], "900 K": [-224, -369, -320, -156]}, "b": {"300 K": [-522, -328, -158, -46], "600 K": [-548, -433, -244, -93], "900 K": [-233, -362, -300, -136]}, "c": {"300 K": [-548, -354, -182, -58], "600 K": [-373, -459, -271, -103], "900 K": [200, -95, -315, -147]}}, "conductivity_over_relaxation_time_1e18_per_ohm_m_s": {"300 K": [0.034, 0.34, 3.2, 28], "600 K": [0.037, 0.31, 3.0, 26], "900 K": [0.32, 0.45, 2.8, 25]}, "conductivity_over_relaxation_time_by_axis_1e18_per_ohm_m_s": {"a": {"300 K": [0.037, 0.37, 3.7, 33], "600 K": [0.042, 0.35, 3.5, 32], "900 K": [0.35, 0.51, 3.3, 31]}, "b": {"300 K": [0.054, 0.53, 5.0, 38], "600 K": [0.054, 0.46, 4.4, 36], "900 K": [0.41, 0.6, 3.9, 33]}, "c": {"300 K": [0.01, 0.1, 1.1, 12], "600 K": [0.015, 0.11, 1.1, 11], "900 K": [0.21, 0.22, 1.1, 10]}}, "undoped_seebeck_coefficient_microvolt_per_K": {"600 K": -124, "900 K": -102}, "undoped_seebeck_coefficient_with_scattering_by_density_of_states_microvolt_per_K": {"600 K": -448, "900 K": -326}, "undoped_seebeck_coefficient_by_axis_microvolt_per_K": {"a": {"600 K": -235, "900 K": -196}, "b": {"600 K": -241, "900 K": -208}, "c": {"600 K": 302, "900 K": 235}}, "undoped_conductivity_over_relaxation_time_1e18_per_ohm_m_s": {"600 K": 0.019, "900 K": 0.32}, "undoped_conductivity_over_relaxation_time_by_axis_1e18_per_ohm_m_s": {"a": {"600 K": 0.02, "900 K": 0.34}, "b": {"600 K": 0.025, "900 K": 0.4}, "c": {"600 K": 0.012, "900 K": 0.22}}, "undoped_carriers_of_each_sign_per_cm3": {"600 K": 3.8e+17, "900 K": 7.1e+18}, "fermi_level_above_the_conduction_band_bottom_eV": {"300 K": [-0.09, -0.03, 0.05, 0.22], "600 K": [-0.24, -0.12, 0.01, 0.21], "900 K": [-0.27, -0.22, -0.06, 0.18]}, "conductivity_mass_in_electron_masses": {"300 K": [0.83, 0.84, 0.87, 1.0], "600 K": [0.91, 0.92, 0.93, 1.1], "900 K": [1.0, 1.0, 1.0, 1.1]}, "seebeck_mass_in_electron_masses": {"300 K": [1.3, 1.3, 1.5, 1.7], "600 K": [1.6, 1.6, 1.6, 1.8], "900 K": [1.7, 1.7, 1.8, 2.0]}, "highest_power_factor_over_relaxation_time_1e10_W_per_m_K2_s": {"300 K": 9.6, "600 K": 27, "900 K": 53}, "doping_at_that_power_factor_per_cm3": {"300 K": 2e+20, "600 K": 6e+20, "900 K": 1e+21}, "seebeck_coefficient_at_that_power_factor_microvolt_per_K": {"300 K": -115, "600 K": -127, "900 K": -146}, "gap_of_these_bands_eV": 0.66}, "structure": {"cell": {"a": 3.025, "b": 5.504, "c": 6.245}, "sites": [["Ge", "2a", 0, 0.0681, 0], ["Ru", "2a", 0, 0.2595, 0.348], ["Se", "2a", 0, 0.4218, 0.728]], "relaxed_in": "r²SCAN", "starting_structure": "a calculated one from the Alexandria database"}, "ground_state": {"method": "r²SCAN", "program": "dft", "energy_above_hull_meV_per_atom": 34, "magnetic_order": "none"}, "notes_on_the_results": {"notes": ["The undoped crystal's own electrons and holes change the coefficient by 10 μV/K or more up to 10¹⁸ per cm³ at 600 K and up to 10¹⁹ at 900 K, and the second set's often at heavier doping and lower temperature too. Those values hang on the gap, and on giving electrons and holes the same relaxation time. r²SCAN usually makes a gap too narrow. HSE06 gives these bands a gap of 1.10 eV.", "The bands have a gap of 0.66 eV, against a gap of 0.71 eV without spin–orbit coupling.", "Within 0.3 eV of their bottom, the conduction bands have minima at a point near k = (0.22, 0, 0) (2 valleys, in one spin–orbit branch) and at a point near k = (0.22, 0, 0) (2 valleys, in one spin–orbit branch, 0.05 eV higher). Here k is in the reciprocal axes of the conventional cell. Valleys with a barrier of under 15 meV between them count as one. Where the coupling parts the spins, a valley that is named for a point may lie beside it.", "The undoped values hang on the gap, and the coefficient above all on the assumption that electrons and holes have the same relaxation time. At 300 K the gap is too wide for the sums to give them.", "The highest power factor is sought among the dopings of 10¹⁷ to 10²¹ per cm³ that give the coefficient the carriers' own sign, and leave the Fermi level within 0.5 eV of the gap. At 900 K it is still rising at one of those limits.", "The remaining notes are on the crystal's structure and ground state.", "At its size, the gap in r²SCAN is typically 20 to 40% too narrow, by our tests, and can be under half the real one."]}, "run_times": {"this_property": ["r²SCAN+SOC single point with band energies, 3 runs (6 atoms, 168 k-points): from 20 s (bands at 75 k-points) to 58 s (bands at 236 k-points) on 16 vCPUs (Intel Xeon), summing to 1.7 min.", "BoltzTraP2, band interpolation and Boltzmann transport (6 atoms, 18 bands, 402 irreducible k-points): 9 s on 4 vCPUs (Intel Xeon).", "BoltzTraP2, band interpolation and search for valleys (6 atoms, 18 bands, 402 irreducible k-points): 4 s on 4 vCPUs (Intel Xeon).", "Together these used 29 vCPU-minutes."]}}